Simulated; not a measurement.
{"formula": "MnPt3Al", "space_group": "C2/c", "property": "Bader charges", "method": {"name": "r²SCAN, with Bader's analysis of the density", "program": "our DFT code", "known_error": "In our tests on over 100 crystals, our DFT code's and VASP's mean charges of an element differed by 0.01 e in the median, and by about 0.3 e at most, in perchlorates, where our DFT code's match a calculation with all the electrons."}, "notes": ["Sites are numbered by element in the order of the structure's list, and are given only where an element's atoms differ by 0.05 e or more.", "A Bader charge is not an oxidation state: in a salt it's usually smaller, and in an alloy it also counts how the atoms share the space.", "Our own script averages the atoms' charges, and gives any maximum of the density on a bond between two like atoms of a non-metal or metalloid to those atoms.", "Electrons between the atoms, as in an electride, count as an atom's unless the density has a maximum there.", "The values leave out spin–orbit coupling.", "The remaining notes are on the crystal's structure and ground state.", "r²SCAN can give a metal moments that are too large, or that the real one lacks, and can choose the wrong order."], "caution": "The crystal's structure or ground state is in some doubt; see the notes after the results.", "values": {"mean_charges_e": {"Mn": 1.03, "Pt": -1.05, "Al": 2.13}, "charges_of_unlike_sites_e": {"Pt1": -0.94, "Pt2": -1.29, "Pt3": -0.93}, "mean_basin_volumes_Å3": {"Mn": 9.6, "Pt": 19.6, "Al": 5.2}}, "structure": {"cell": {"a": 4.491, "b": 14.935, "c": 4.495, "beta": 102.05}, "sites": [["Mn", "4e", 0, 0.1487, 0.25], ["Pt", "4e", 0, 0.5607, 0.25], ["Pt", "4e", 0, 0.7501, 0.25], ["Pt", "4e", 0, 0.9402, 0.25], ["Al", "4e", 0, 0.3538, 0.25]], "relaxed_in": "r²SCAN", "starting_structure": "a calculated one from the Alexandria database"}, "ground_state": {"method": "r²SCAN", "program": "our DFT code", "energy_above_hull_meV_per_atom": 71, "magnetic_order": "antiferromagnetic"}, "notes_on_the_results": {"notes": ["The remaining notes are on the crystal's structure and ground state.", "A non-collinear magnetic order, of which none was calculated, is likely to be lower.", "In its magnetic order, a distortion strains the crystal by up to 0.3%, which is averaged out in the structure that is given."]}, "run_times": {"this_property": ["Our DFT code, r²SCAN single point with Bader charges (20 atoms, 315 k-points, spin-polarised): 4.8 min on 16 vCPUs (Intel Xeon)."]}}